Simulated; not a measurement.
{"formula": "CaIn2S4", "space_group": "Imma", "property": "relaxed structure and formation energy", "method": {"name": "r²SCAN", "program": "dft", "known_error": "On compounds other than oxides and halides in our tests, it missed measured formation enthalpies by 0.06 eV per atom and volumes by 1.6% on average. Its competing phases and elements may have used any of our builds. Put on one zero, their energies agreed within 0.13 meV per atom in nine of ten, but about one magnetic run in fifty ended in another state."}, "notes": ["A learned potential took the relaxation's first steps, and DFT finished it. No distortion of lower symmetry was looked for, except any that an order of spins or orbitals brings, so the crystal may be unstable against one.", "The hull is built from a list of measured and predicted phases of these elements, in the same method. Most of those were relaxed by a learned potential and then loosely by DFT, which in a few left the potential's cell as it was.", "A label such as In1 counts that element's sites, in the structure's order.", "The formation energy is relative to fcc Ca, tetragonal In and orthorhombic S₈.", "The relaxed crystal is itself among the listed phases, one from the Materials Project."], "structure": {"cell": {"a": 7.75, "b": 7.957, "c": 10.994}, "sites": [["Ca", "4c", 0.25, 0.25, 0.25], ["In", "4a", 0, 0, 0], ["In", "4e", 0, 0.25, 0.6381], ["S", "8h", 0, 0.0064, 0.2368], ["S", "8i", 0.2342, 0.25, 0.997]], "relaxed_in": "r²SCAN", "before_relaxation": {"source": "a calculated one from the Materials Project", "space_group": "Imma", "cell": {"a": 7.824, "b": 8.019, "c": 11.114}, "sites": [["Ca", "4c", 0.25, 0.25, 0.25], ["In", "4a", 0, 0, 0], ["In", "4e", 0, 0.25, 0.636], ["S", "8h", 0, 0.0065, 0.238], ["S", "8i", 0.2332, 0.25, 0.999]]}}, "values": {"formation_energy_eV_per_atom": -1.206, "energy_above_hull_meV_per_atom": 45, "cohesive_energy_eV_per_atom": 3.88, "band_gap_eV": 0.88, "gap_is_direct": true, "least_direct_gap_eV": 0.88, "density_g_per_cm3": 3.9, "volume_Å3_per_atom": 24.21, "magnetic_order": "none", "dimensions_of_bonding": 3, "is_polar": false, "nearest_neighbours_Å": {"In–S": 2.46, "Ca–S": 2.74}, "neighbours": {"Ca": "6 S (4 at 2.74 and 2 at 2.78 Å) [CaS₆ octahedron, angles 85 to 95°]", "In1": "6 S (2 at 2.60 and 4 at 2.69 Å) [InS₆ octahedron, angles 85 to 95°]", "In2": "4 S (2 at 2.46 and 2 at 2.54 Å) [InS₄ tetrahedron]", "S1": "2 In at 2.46 and 2.60 Å and 2 Ca at 2.74 Å", "S2": "3 In (1 at 2.54 and 2 at 2.69 Å) and 1 Ca at 2.78 Å"}, "shortest_distances_of_other_pairs_Å": {"Ca–Ca": 3.87, "Ca–In": 3.91, "In–In": 3.98}, "lowest_mixture_of_other_formulas": [{"formula": "In2S3", "space_group": "I4_1/amd", "share_of_atoms": 0.714, "formation_energy_eV_per_atom": -0.767, "structure_is_from": "the Materials Project"}, {"formula": "CaS", "space_group": "Fm-3m", "share_of_atoms": 0.286, "formation_energy_eV_per_atom": -2.461, "structure_is_from": "the Materials Project"}], "energy_above_that_mixture_meV_per_atom": 45}, "measured": ["Measured on CaIn2S4 (Fd-3m): band gap 1.98 eV.", "Measured on CaIn2S4 (spinel, Fd-3m): density 4.1 g/cm³.", "Measured on CaIn2S4 (Fd-3m): optical gap 2.03 eV (powder, direct, hydrothermal microspheres, UV-Vis DRS Tauc plot).", "Measured on CaIn2S4 (Fd-3m): volume 22.33 Å³/atom (diffraction)."], "notes_on_the_results": {"notes": ["Through its 6 S, Ca shares edges with 2 Ca and 4 In, and corners with 6 In. Through its 6 S, In1 shares edges with 4 Ca and 2 In, and corners with 6 In (In–S–In 123 to 124°). Through its 4 S, In2 shares corners with 6 Ca and 6 In (In–S–In 123 to 124°).", "Another structure of this formula, one from OQMD in space group Cccm, lies 4 meV per atom below the crystal, which counts as a tie, and has nearly the same volume.", "No moments survive from a start with parallel spins.", "The band gap is direct, at Γ.", "At its size, the gap in r²SCAN is typically 20 to 40% too narrow, by our tests, and can be under half the real one."]}, "run_times": {"relaxation_and_ground_state": ["The learned potential PET-MAD, first guess at the structure, which DFT may not use (14 atoms): 18 s on 4 vCPUs (AMD EPYC).", "r²SCAN single point, 2 runs (14 atoms): 11 s (3×3×3 k-mesh, spin-polarised) and 28 s (5×5×5 k-mesh) on 4 vCPUs (Intel Xeon).", "r²SCAN relaxation (14 atoms, 72 k-points, 5 steps): 38 s on 4 vCPUs (Intel Xeon Platinum 8375C).", "r²SCAN single point with band energies (14 atoms, 4×4×4 k-mesh, bands at 92 k-points): 13 s on 16 vCPUs (Intel Xeon).", "r²SCAN single point with band energies (14 atoms, 4×4×4 k-mesh, bands at 4 k-points): 15 s on 4 vCPUs (Intel Xeon 6975P-C).", "Together these used 11 vCPU-minutes."]}}